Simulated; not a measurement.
{"formula": "Si2ON2", "space_group": "Cmc2_1", "property": "dielectric response", "method": {"name": "r²SCAN perturbation theory, at 0 K", "program": "dft", "known_error": "In our tests against measurements, in r²SCAN, electronic permittivities of main-group and closed-shell compounds were typically 4% too high (65 crystals), and static ones under 20 were 4% off (85, mostly measured at room temperature)."}, "notes": ["The indices and the reflectance, at normal incidence, hold well below the gap and above the vibrations, and the polarisability is by Clausius and Mossotti's relation. A single permittivity is a mean over directions, and the single index and the reflectance follow from the mean electronic permittivity. The principal indices are listed lowest first, and the birefringence is their spread.", "Tensors have x along a and y in the plane of a and b, and a Born tensor is that of the atom at its site's listed position, with a row for each direction of the field.", "The listed frequencies are harmonic, at Γ and transverse, with each degenerate set given once. Stability away from Γ wasn't calculated.", "The static permittivity is for a cell that keeps its shape, so it leaves out any part from a piezoelectric strain.", "The remaining notes are on the crystal's structure and ground state.", "The gap in r²SCAN is typically 20 to 30% too narrow, by our tests."], "structure": {"cell": {"a": 8.885, "b": 5.502, "c": 4.856}, "sites": [["Si", "8b", 0.1768, 0.1506, 0], ["O", "4a", 0, 0.2108, 0.0513], ["N", "8b", 0.2183, 0.1241, 0.6552]], "relaxed_in": "r²SCAN", "starting_structure": "a measured one from the Crystallography Open Database"}, "values": {"static_permittivity": 5.94, "electronic_permittivity": 3.19, "ionic_permittivity": 2.74, "refractive_index": 1.79, "principal_refractive_indices": [1.729, 1.798, 1.833], "birefringence": 0.104, "reflectance_below_the_gap": 0.08, "electronic_polarisability_Å3_per_formula_unit": 5.98, "static_permittivity_tensor": [[5.32, 0, 0], [0, 6.07, 0], [0, 0, 6.42]], "electronic_permittivity_tensor": [[2.99, 0, 0], [0, 3.23, 0], [0, 0, 3.36]], "born_charges_e": [{"site": "Si", "mean": 3.33, "tensor": [[3.29, 0.01, -0.03], [0.36, 3.29, 0.02], [0.11, 0, 3.42]]}, {"site": "O", "mean": -1.99, "tensor": [[-3.44, 0, 0], [0, -1.23, -0.03], [0, 0.02, -1.28]]}, {"site": "N", "mean": -2.34, "tensor": [[-1.57, -0.49, 0.3], [-0.53, -2.67, -0.09], [0.23, -0.13, -2.78]]}], "infrared_active_frequencies_cm-1": [185, 218, 253, 325, 373, 434, 436, 494, 517, 652, 680, 732, 733, 892, 901, 926, 947, 988, 989, 1080], "permittivity_that_each_adds": [0.0, 0.02, 0.06, 0.06, 0.25, 0.02, 0.3, 0.09, 0.3, 0.0, 0.02, 0.0, 0.0, 0.5, 0.16, 0.53, 0.11, 0.01, 0.17, 0.13], "other_optical_frequencies_cm-1": [278, 409, 455, 624, 918, 986, 1081], "highest_polar_longitudinal_frequency_cm-1": 1228}, "measured": ["The measured static permittivity is 6.17, by dielectric measurement at 1 MHz, on a dense polycrystal hot-pressed with 2 mol% Li₂O (Tong et al., Journal of the European Ceramic Society, 2007).", "A static permittivity can change greatly with temperature where a phonon is soft.", "Measured: refractive index 1.855 (sinoite, at 589 nm, greatest principal value).", "Measured: refractive index 1.74 (sinoite, at 589 nm, least principal value).", "Measured: static permittivity 4.8 (ceramic, at 10 GHz).", "Measured: static permittivity 6.1 (ceramic, sintered with lithium oxide additive)."], "ground_state": {"method": "r²SCAN", "program": "dft", "energy_above_hull_meV_per_atom": 0, "magnetic_order": "none"}, "notes_on_the_results": {"notes": ["Of the 2.74 that the ions add to the mean permittivity, 0.53 comes from the vibration at 926 cm⁻¹ (kinetic energy 73% N and 27% Si), 0.50 from that at 892 cm⁻¹ (71% N and 29% Si) and 0.30 from that at 436 cm⁻¹ (54% N, 23% O and 23% Si). The lowest vibration that adds 0.1 or more is at 373 cm⁻¹ (41% O, 33% Si and 26% N), and adds 0.25. The polar vibrations' mean frequency, weighted by what each adds and taken over inverse squares, is 595 cm⁻¹. That leaves out those under 325 cm⁻¹, which together add only 0.08.", "The lowest optical vibration's kinetic energy is 59% O, 27% N and 14% Si, and the highest one's 69% O, 18% N and 14% Si."]}, "run_times": {"this_property": ["r²SCAN DFPT Γ-point phonons, permittivity and Born charges with their ground state (10 atoms, 72 k-points, 288-point k-mesh for the field's response in a reduced basis): 71 s on 16 vCPUs (AMD EPYC)."]}}